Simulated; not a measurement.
{"formula": "LiMgBi", "space_group": "F-43m", "property": "Pockels effect", "method": {"name": "r²SCAN perturbation theory for χ⁽²⁾, the Raman tensors and the Born charges, and r²SCAN+rVV10 finite displacements for the vibrations at Γ, in a clamped cell at 0 K and at low optical frequency", "program": "The DFT code, with our own scripts for combining those by Veithen, Gonze and Ghosez's formula", "known_error": "In our tests on three crystals whose gaps in r²SCAN are under 1.5 eV, CdSe's r was 0.9 times the measured one, GaAs's 1.4 times, and CuCl's had the wrong sign."}, "notes": ["r is in Voigt's notation, with x, y and z along a, b and c. Symmetry gives the entries that aren't listed, and all change sign in the inverted crystal.", "Each largest value is over all polarisations of the light and directions of the field. The field's sense, which isn't given, is the one that makes r positive, and its parts' signs follow that.", "A field E changes the refractive index n by −n³rE/2.", "A direction in square brackets is a lattice vector's.", "If spin–orbit coupling, which this response leaves out, makes the real gap narrower than r²SCAN's is without it, the electrons' response is probably larger, and if it closes or inverts the gap these values don't hold.", "The tests that give the known error had no compound of Bi.", "The remaining notes are on the crystal's structure and ground state.", "The ground state's two gaps alone don't show whether spin–orbit coupling has inverted the bands.", "Without spin–orbit coupling, the gap in r²SCAN+rVV10 of a compound of Pb, Bi or Po can be far wider than the real one, as it is in PbTe and Bi₂Te₃.", "With spin–orbit coupling a gap in r²SCAN+rVV10 is usually too narrow, unless the bands are inverted, so it needn't be nearer the real one than the gap without."], "values": {"largest_r_pm_per_V": 4.5, "largest_n3r_pm_per_V": 137, "largest_n3r_over_the_permittivity_along_the_field_pm_per_V": 9.6, "of_the_largest_r": {"light_polarised": "along [111]", "field": "along [111]", "electrons_part_pm_per_V": 3.77, "ions_part_pm_per_V": 0.73, "clamped_permittivity_along_the_field": 14.3, "vibrations_that_give_most": [{"frequency_cm-1": 267, "part_pm_per_V": 0.5, "kinetic_energy": "86% on Li and 14% on Mg"}, {"frequency_cm-1": 204, "part_pm_per_V": 0.23, "kinetic_energy": "76% on Mg, 13% on Bi and 11% on Li"}]}, "r_pm_per_V": {"r41": 3.9}, "electrons_parts_pm_per_V": {"r41": 3.27}, "ions_parts_pm_per_V": {"r41": 0.63}, "refractive_index": 3.123}, "structure": {"cell": {"a": 6.751}, "sites": [["Li", "4a", 0, 0, 0], ["Mg", "4b", 0.5, 0.5, 0.5], ["Bi", "4c", 0.25, 0.25, 0.25]], "relaxed_in": "r²SCAN+rVV10", "starting_structure": "a calculated one from the Materials Project"}, "ground_state": {"method": "r²SCAN+rVV10", "program": "dft", "energy_above_hull_meV_per_atom": 0, "magnetic_order": "none"}, "notes_on_the_results": {"notes": ["The electrons' response keeps r²SCAN's own gap, which is about 1.1 eV on its k-mesh, though a mesh can miss the band edges. The cell is clamped, as above its acoustic resonances, so the part that a piezoelectric strain adds is left out.", "The product n³r is largest for about the same light and field as r.", "The ratio of n³r to the clamped permittivity along the field is largest for about the same light and field as r."]}, "run_times": {"this_property": ["r²SCAN DFPT Raman tensors and χ⁽²⁾ with their ground state (3 atoms, 5×5×5 k-mesh, 13×13×13 k-mesh for the density and further k-points of its own for the field's response): 38 s on 16 vCPUs (AMD EPYC).", "r²SCAN+rVV10 finite-difference Γ-point phonons with their ground state (3 atoms, 7×7×7 k-mesh): 20 s on 4 vCPUs (AMD EPYC).", "r²SCAN DFPT permittivity and Born charges with their ground state (3 atoms, 7×7×7 k-mesh, 11×11×11 k-mesh for the density and further k-points of its own for the field's response): 21 s on 4 vCPUs (AMD EPYC).", "Together these used 13 vCPU-minutes."]}}